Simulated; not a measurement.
{"formula": "ZnIn2Te2Se2", "space_group": "C2", "property": "band gap under pressure", "method": {"name": "r²SCAN+rVV10, from cells of slightly less and more volume with the shape and atoms relaxed, at 0 K", "program": "dft", "known_error": "In our tests of r²SCAN on nine mostly stiff crystals without moments, the gap's dE/d ln V was on average 1.0 eV from the measured one and its dE/dP 7 meV per GPa, though a soft crystal's error per GPa can be many times that."}, "notes": ["The slopes leave out spin–orbit coupling, which can change them.", "The remaining notes are on the crystal's structure and ground state.", "Without spin–orbit coupling, a narrow gap in r²SCAN+rVV10 of a compound of Sb, Te, Hg or Tl can be too wide as well as too narrow.", "With spin–orbit coupling a gap in r²SCAN+rVV10 is usually too narrow, so it needn't be nearer the real one than the gap without."], "caution": "Some of these results are doubtful; see the notes after them.", "values": {"gap_slope_with_pressure_meV_per_GPa": 24.0, "gap_slope_with_log_volume_eV": -0.82, "least_direct_gap_slope_with_log_volume_eV": -0.82, "hydrostatic_bulk_modulus_GPa": 34.1}, "structure": {"cell": {"a": 8.342, "b": 11.852, "c": 5.961, "beta": 134.11}, "sites": [["Zn", "2a", 0, 0, 0], ["In", "2a", 0, 0.4974, 0], ["In", "2b", 0, 0.235, 0.5], ["Te", "4c", 0.2069, 0.8595, 0.4769], ["Se", "4c", 0.2457, 0.623, 0.9719]], "relaxed_in": "r²SCAN+rVV10", "starting_structure": "a calculated one from the Open Quantum Materials Database"}, "ground_state": {"method": "r²SCAN+rVV10", "program": "dft", "energy_above_hull_meV_per_atom": 17, "band_gap_eV": 1.1, "band_gap_with_spin_orbit_eV": 0.97, "magnetic_order": "none"}, "notes_on_the_results": {"notes": ["With 2% less and more volume (steps of 0.02 in ln V), and the shape and atoms relaxed, the pressure changes by +0.71 and −0.65 GPa, which is a bulk modulus of 34.1 GPa. Each 1% of volume changes a by 0.22%, b by 0.39% and c by 0.32%, and the angles too.", "The r²SCAN+rVV10 gap changes by +14 meV when squeezed and by −19 meV when stretched, so dE/d ln V is −0.82 eV and dE/dP is 24.0 meV per GPa.", "The gap stays direct, so the least direct gap has nearly the same slope.", "A slope of under 1 eV in the volume is within the method's error, so even its sign is unsure."]}, "run_times": {"this_property": ["r²SCAN+rVV10 relaxation in a fixed cell, 9 runs (7 atoms, 200 k-points): from 13 s (2 steps) to 25 s (5 steps) on 16 vCPUs (AMD EPYC), summing to 2.8 min.", "r²SCAN+rVV10 single point with band energies, 3 runs (7 atoms): from 15 s (48 k-points, bands at 51 k-points) to 20 s (45 k-points, bands at 60 k-points) on 4 vCPUs (AMD EPYC), summing to 53 s.", "Together these used 48 vCPU-minutes."]}}